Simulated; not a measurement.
{"formula": "In3GaN4", "space_group": "Cm", "property": "point defect", "of": {"defect": "Si on Ga's site"}, "method": {"name": "r²SCAN supercell at one k-point, searched from several starting structures in PBEsol, corrected for its size, and set against HSE06's band edges, with the energies of the states that are stable or nearly so from a larger supercell of 144 atoms", "program": "VASP 6.6.1, with our DFT code for the band edges and the permittivity, and pydefect 0.10.1 for the correction", "known_error": "Twenty donors' levels were 0.15 eV from measured ones on average, but the seven deeper than 0.1 eV were 0.4 off and the worst 1.4; formation energies were 0.5 eV off for Schottky and Frenkel pairs, nearly all in halides, and a like calculation of neutral oxygen vacancies was 0.8 eV off; those tests had no larger supercell."}, "notes": ["Only the nearest neighbours are listed, so longer bonds may be left out."], "caution": "Some of these results are doubtful; see the notes after them.", "values": {"host_band_gap_eV": 1.01, "stable_charges": [1, 0], "further_charges_may_be_stable": true, "transition_levels": [{"charges": "+1/0", "above_valence_band_eV": 1.0, "below_conduction_band_eV": 0.01, "kind": "shallow donor"}], "formation_energy_with_fermi_level_at_valence_band_top_eV": {"+1": -1.12, "0": -0.12}, "formation_energy_with_fermi_level_in_mid_gap_eV": -0.62, "growth_for_these_energies": {"chemical_potentials_from_elements_at_0_K_eV": {"Si": -2.73, "Ga": -1.11}, "in_equilibrium_with": ["the phases into which the crystal would decompose, in its place", "elemental In", "solid GaN from the Materials Project", "solid Si₃N₄ from the Materials Project"]}}, "structure": {"cell": {"a": 12.681, "b": 3.449, "c": 5.992, "beta": 117.93}, "sites": [["In", "2a", 0, 0, 0], ["In", "2a", 0.2441, 0, 0.9068], ["In", "2a", 0.4888, 0, 0.4893], ["Ga", "2a", 0.7457, 0, 0.4176], ["N", "2a", 0.1947, 0, 0.2137], ["N", "2a", 0.4337, 0, 0.0975], ["N", "2a", 0.6827, 0, 0.6624], ["N", "2a", 0.9213, 0, 0.5933]], "relaxed_in": "r²SCAN", "starting_structure": "an ordered model of a disordered alloy, made by putting other elements into a structure from the Materials Project or the Crystallography Open Database and relaxing it with the learned potential PET-OMat"}, "ground_state": {"method": "r²SCAN", "program": "our DFT code", "energy_above_hull_meV_per_atom": 47, "magnetic_order": "none"}, "notes_on_the_results": {"notes": ["Its formation energy is below zero at every Fermi level, so either the crystal takes up this defect in bulk, or a competing phase that would limit it isn't listed.", "Charges from +1 to −1 were calculated, in a supercell of 72 atoms whose images lie 10.3 Å apart. There, at one mean-value k-point, away from Γ, VASP relaxed ten defect structures with PBEsol, and then, with r²SCAN, the best at each charge that the defect held. A relaxation stops, often at its first step in the second functional, once it is predicted to gain under 4 meV more in the first or 8 meV in the second, and that gain is counted. One that runs out of steps may have up to 50 meV left. The size correction (after Kumagai and Oba) uses a static permittivity of 11.9 to 13.2 by axis, from our DFT code's perturbation theory with r²SCAN. That functional gives this crystal a direct gap of only 0.33 eV, so the permittivity is a rough one, from a coarse k-mesh that avoids the points of high symmetry.", "Aligned by the mean electrostatic potential, HSE06's valence-band top lies 0.49 eV below r²SCAN's, and its conduction-band bottom 0.18 eV above r²SCAN's, whose gap is 0.34 eV with the supercell's settings. Unless it is said below, a deep level stays put while those edges move, so its depth changes by that edge's shift.", "With r²SCAN, VASP also relaxed the states that are stable or nearly so in a larger supercell, of 144 atoms whose images lie 13.2 Å apart, and corrected them likewise. That changed their energies by −0.03 eV at +1. The results include those changes, while the structures and any other state's energy are the first cell's. Counting from the valence-band top, the first cell alone gave (+1/0) shallow, under 0.01 eV from the conduction-band bottom by a hydrogen-like model.", "The level (+1/0) is shallow: no deeper state of its electron was found by a search that began in PBEsol, and a hydrogen-like model with a calculated band mass of 0.082 free-electron masses binds it by under 0.01 eV.", "At a charge of +1, it has 4 N at 1.78 to 1.84 Å, where Ga had 4 N at 1.97 to 2.04 Å.", "By these energies the crystal can't form from N₂ at 1000 K and 1 bar (−1.03 eV for N), so, of the growths that its competing phases allow, the one that needs the least of that gas is taken, whether or not it is the best. These energies put the crystal 47 meV per atom above its competing phases of other formulas, so it is taken as level with them, which narrows the chemical potentials' range or fixes them.", "At a charge of −1 the extra electrons spread widely from each of the search's usual starting structures that settled in PBEsol, whose conduction band lies too low. So four distorted starting structures were relaxed again at a k-point where that band lies 0.84 eV higher. None gave a settled structure with those electrons localised in the gap. A DX centre isn't ruled out.", "The remaining notes are on the crystal's structure and ground state.", "Another structure of this formula, one from the Materials Project in space group P6_3mc, lies 26 meV per atom below the crystal.", "In r²SCAN, a gap as narrow as this crystal's is often half the real one, or less."]}, "run_times": {"this_property": ["Our DFT code, r²SCAN single point (8 atoms, 80 k-points): 6 s on 4 vCPUs (Intel Xeon 6975P-C).", "Our DFT code, HSE06 single point with band energies (8 atoms, 135 k-points, bands at 1 k-point): 65 s on 16 vCPUs (AMD EPYC).", "Our DFT code, r²SCAN single point with band energies (8 atoms, 225 k-points, bands at 4 k-points): 16 s on 4 vCPUs (Intel Xeon).", "Our DFT code, r²SCAN DFPT permittivity and Born charges with their ground state (8 atoms, 80 k-points): 64 s on 16 vCPUs (AMD EPYC).", "Our DFT code, r²SCAN DFPT Γ-point phonons with their ground state (8 atoms, 80 k-points): 5.4 min on 16 vCPUs (AMD EPYC).", "pydefect, finite-size charge corrections, 10 runs: 2 to 3 s each on 4 vCPUs, summing to 26 s.", "Its runs, timed or not, include those on the perfect crystal, and any on an element, but not those behind its hull of competing phases."]}}